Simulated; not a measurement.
{"formula": "Sb2Se3", "space_group": "Pnma", "property": "a calculation that gave no result", "of": {"calculation": "a search for hops in a learned potential", "settings": {"ion": "Sb", "by": "interstitial"}}, "method": {"name": "a search for hops in a learned potential, for the crystal as relaxed in r²SCAN+rVV10", "program": "UPET 0.3.1, and the DFT code"}, "notes": ["The remaining notes are on the crystal's structure and ground state.", "Without spin–orbit coupling, a narrow gap in r²SCAN+rVV10 of a compound of Sb, Te, Hg or Tl can be too wide as well as too narrow."], "structure": {"cell": {"a": 12.011, "b": 3.989, "c": 11.603}, "sites": [["Sb", "4c", 0.0302, 0.25, 0.1709], ["Sb", "4c", 0.3552, 0.25, 0.9615], ["Se", "4c", 0.0531, 0.25, 0.6287], ["Se", "4c", 0.2104, 0.25, 0.306], ["Se", "4c", 0.3721, 0.25, 0.5542]], "relaxed_in": "r²SCAN+rVV10", "starting_structure": "a measured one from the Crystallography Open Database"}, "ground_state": {"method": "r²SCAN+rVV10", "program": "dft", "energy_above_hull_meV_per_atom": 0, "magnetic_order": "none"}, "notes_on_the_results": {"notes": ["No barrier is given for interstitial Sb, since the search in the learned potential failed to reach the saddle of a hop that may decide the barrier, and a second search, in PET-OMat, gave no sound path either. So DFT had no sound path to calculate. The search ran in the learned potential PET-MAD, in a supercell of 60 atoms that repeats every 11.6 Å, with the crystal's lattice held. The interstitial and its saddles were then relaxed again in a cell of 240 atoms (20.6 Å), whose energies are given. The potential has no notion of charge. The interstitial can rest in several forms. Form A is a pair of Sb atoms 2.78 Å apart that share one Sb1 site. Form B, which is 0.08 eV lower, is at (0.18, 0.08, 0.87), with 2 Se at 2.56 to 2.65 Å and 2 Sb at 2.85 to 3.18 Å. Form C, which is 0.03 eV higher, is a pair of Sb atoms 2.89 Å apart that share one Sb1 site. Form D, which is 0.16 eV higher, is at (0.11, 0.13, 0.98), with 3 Se at 2.58 to 2.99 Å and 3 Sb at 2.80 to 3.24 Å (1 atom of Se has moved 1.2 Å). Energies are counted from the interstitial's lowest form. The interstitial's lowest hops are one from form B to form C, in which 2 atoms move together, by 1.65 and 1.40 Å, with its saddle at 0.18 eV (0.35 in the smaller cell); one from form C to form C, of 1.84 Å along b, at 0.38 eV; one from form B to form D, of 1.48 Å, at 0.56 eV in the smaller cell; one from form C to form D, in which 2 atoms move together, by 1.64 and 1.56 Å, at 0.71 eV; one from form B to form B, of 2.64 Å along b, at 0.75 eV (0.97 in the smaller cell). A saddle that is given only for the smaller cell couldn't be followed into the larger. Of 40 candidate hops, 14 were followed to a saddle, and 6 of those proved to be several hops in a row. As the potential relaxes them, without DFT, the hops that it followed to a saddle cross the crystal along b at 0.71 eV, which fails a check and may be far off. That figure doesn't count as a value. Halfway along, and roughly relaxed by the potential in the smaller cell, 2 hops whose saddles weren't reached lie at 0.15 eV and 0.40 eV. The search broke down there, so that is no result. One of their bands had its highest image at 16.12 eV when given up, which is no result either. The search was then repeated with PET-OMat as the potential. As the potential relaxes them, without DFT, the hops that it followed to a saddle cross the crystal along b at 0.28 eV, which is at best an upper limit. That figure doesn't count as a value. Halfway along, and roughly relaxed by the potential in the smaller cell, 2 hops whose saddles weren't reached lie at 0.35 eV and 0.40 eV. The search broke down there, so that is no result. Their bands had their highest images at 18.10 eV and 8.94 eV when given up, which is no result either. Every barrier, place, length and energy here, but the perfect crystal's, comes from structures that the learned potential relaxed and DFT didn't. Fixed settings of the search for hops, unless a run says otherwise: BFGS relaxes the defect's forms to 0.015 eV/Å or for 150 steps, whichever comes first. A band starts with 5 to 9 images between its ends, and has springs of 1 eV/Å² and the improved tangent. FIRE moves it to 0.3 eV/Å or for 25 steps, and then, with its top image climbing and looser limits for the others, to 0.04 eV/Å or for 80 steps. A band that passes a resting place is split there. A top image that hasn't settled is then moved on its own, by BFGS. A hop is given up if its ends relax to other places, if over 0.12 eV/Å is left on its top image, or if an atom jumps over 2.2 Å between images. In a larger cell BFGS relaxes each form and saddle to 0.01 eV/Å or for 110 steps, with a saddle kept from moving along its band. Any band still running 120 minutes into the search is stopped, and so is any relaxation at 180 minutes. Within one search, any second potential only recalculates the energies, with no atom moved, and its figures aren't given here."]}, "run_times": {"this_calculation": ["The learned potential PET-MAD, relaxations and nudged elastic bands for an interstitial's hops (61 atoms, at least 14 paths, minima and saddles relaxed again with 241 atoms): 56 min on 16 vCPUs (AMD EPYC).", "The learned potential PET-OMat, relaxations and nudged elastic bands for an interstitial's hops (61 atoms, at least 18 paths, minima and saddles relaxed again with 241 atoms): 55 min on 16 vCPUs (AMD EPYC).", "Together these used 30 vCPU-hours."]}}